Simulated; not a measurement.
{"formula": "WMoSe2S2", "space_group": "P-6m2", "property": "relaxed structure and formation energy", "method": {"name": "r²SCAN+rVV10", "program": "our DFT code", "known_error": "On layered crystals in our tests, it missed measured formation enthalpies by 0.08 eV per atom and volumes by 1.9% on average. Its competing phases and elements may have used any of our builds. Put on one zero, their energies agreed within 0.13 meV per atom in nine of ten, but about one magnetic run in fifty ended in another state."}, "notes": ["A learned potential took the relaxation's first steps, and DFT finished it. No distortion of lower symmetry was looked for, except any that an order of spins or orbitals brings, so the crystal may be unstable against one.", "The values with spin–orbit coupling rest on a further run, with no atom moved. All the others leave it out. In our tests on six compounds, our DFT code and VASP differed by 0.01 eV per atom on average in the coupling's effect on the formation energy.", "The hull is built from a list of measured and predicted phases of these elements, in the same method. Most of those were relaxed by a learned potential and then loosely by DFT, which in a few left the potential's cell as it was.", "In our tests the cohesive energies of 22 transition metals missed by 0.4 eV per atom on average, and a compound carries its elements' errors in proportion.", "Through its 6 S, W shares edges with 6 W. Through its 6 Se, Mo shares edges with 6 Mo.", "The formation energy is relative to bcc W, bcc Mo, trigonal Se and orthorhombic S₈."], "caution": "Some of these results are doubtful; see the notes after them.", "values": {"formation_energy_eV_per_atom": -0.822, "energy_above_hull_meV_per_atom": 13, "cohesive_energy_eV_per_atom": 5.15, "band_gap_eV": 0.91, "gap_is_direct": false, "least_direct_gap_eV": 1.17, "density_g_per_cm3": 7.19, "volume_Å3_per_atom": 19.32, "magnetic_order": "none", "formation_energy_with_spin_orbit_eV_per_atom": -0.808, "band_gap_with_spin_orbit_eV": 0.87, "least_direct_gap_with_spin_orbit_eV": 1.05, "dimensions_of_bonding": 2, "is_polar": false, "nearest_neighbours_Å": {"W–S": 2.42, "Mo–Se": 2.51}, "neighbours": {"W": "6 S at 2.42 Å and 6 W at 3.23 Å [WS₆ trigonal prism]", "Mo": "6 Se at 2.51 Å and 6 Mo at 3.23 Å [MoSe₆ trigonal prism]", "Se": "3 Mo at 2.51 Å", "S": "3 W at 2.42 Å"}, "lowest_mixture_of_other_formulas": [{"formula": "WS2", "space_group": "P6_3/mmc", "share_of_atoms": 0.5, "formation_energy_eV_per_atom": -0.916, "structure_is_from": "the Materials Project"}, {"formula": "MoSe2", "space_group": "R3m", "share_of_atoms": 0.5, "formation_energy_eV_per_atom": -0.754, "structure_is_from": "the Materials Project"}], "energy_above_that_mixture_meV_per_atom": 13}, "measured": ["Measured on MoW(SeS)2 (alloy, P63/mmc): optical gap 1.74 eV (nanostructure, UV-Vis absorbance)."], "structure": {"cell": {"a": 3.232, "c": 12.814}, "sites": [["W", "1a", 0, 0, 0], ["Mo", "1d", "1/3", "2/3", 0.5], ["Se", "2g", 0, 0, 0.3687], ["S", "2h", "1/3", "2/3", 0.1204]], "relaxed_in": "r²SCAN+rVV10", "before_relaxation": {"source": "a calculated one from the Alexandria database", "space_group": "P-6m2", "cell": {"a": 3.252, "c": 14.268}, "sites": [["W", "1a", 0, 0, 0], ["Mo", "1d", "1/3", "2/3", 0.5], ["Se", "2g", 0, 0, 0.3809], ["S", "2h", "1/3", "2/3", 0.1087]]}}, "notes_on_the_results": {"notes": ["The strongest bonds, judged by their lengths, form layers, and the shortest contact between those is Se–S at 3.69 Å.", "Another structure of this formula, one from the Materials Project in space group P3m1, lies 18 meV per atom above the crystal.", "No moments survive from a start with parallel spins.", "The band gap is indirect, from Γ to K. The least direct gap lies at K.", "At its size, the gap in r²SCAN+rVV10 is typically 20 to 40% too narrow, by our tests, and can be under half the real one."]}, "run_times": {"relaxation_and_ground_state": ["The learned potential PET-MAD, first guess at the structure, which DFT may not use (6 atoms): 10 s on 4 vCPUs (Intel Xeon).", "Our DFT code, r²SCAN+rVV10 single point, 2 runs (6 atoms): 6 s (98 k-points, spin-polarised) and 8 s (128 k-points) on 4 vCPUs (AMD EPYC).", "Our DFT code, r²SCAN+rVV10 relaxation, 3 runs (6 atoms): from 6 s (98 k-points, 2 steps) to 13 s (98 k-points, 7 steps) on 4 vCPUs (AMD EPYC), summing to 29 s.", "Our DFT code, r²SCAN+rVV10 single point with band energies, 2 runs (6 atoms, 300 k-points): 7 s (bands at 12 k-points) and 16 s (bands at 124 k-points) on 4 vCPUs (AMD EPYC).", "Our DFT code, r²SCAN+rVV10+SOC single point with band energies (6 atoms, 128 k-points, bands at 8 k-points): 19 s on 4 vCPUs (AMD EPYC).", "Together these used 6.3 vCPU-minutes."]}}